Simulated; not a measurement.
{"formula": "Tl2ZrS3", "space_group": "P2_1/m", "property": "phonon spectrum", "method": {"name": "harmonic phonons by finite displacements in r²SCAN+rVV10", "program": "The DFT code for the forces and phonopy 4.13 for the interpolation, with our own scripts for the force constants and sums", "known_error": "In our tests of r²SCAN on insulators without moments, the highest optical frequency at Γ, without any longitudinal shift, was typically 1.3% from the measured one (91 crystals) and the entropy at 298 K 1.2% (62), with nine in ten within about 6 and 4%, but one soft polar mode was 30% too low."}, "notes": ["The force constants are from frozen waves at 8 distinct wavevectors, on a superlattice that is at least 7 Å across.", "The LO–TO splitting is from Born charges and ε∞ found by perturbation theory with r²SCAN.", "The optical frequencies at Γ are without the shift of the longitudinal modes.", "On a superlattice under 10 Å across the displacements may be off by 5% or more, since it has few of the long waves on which they rest.", "The sums over the modes are given whether or not the crystal survives to each temperature, and leave out anharmonicity and thermal expansion.", "An instability between the calculated wavevectors could be missed, as could a weak one to a uniform strain.", "The Debye temperature is that of a Debye spectrum with the same mean frequency, and can lie far from the usual one, which rests on the sound waves.", "The dispersion's lines are in the reciprocal axes of the conventional cell, and run from Γ up to the wave that doubles the primitive cell. A point with * is interpolated, which is least sure for the lowest branches, and can make a real mode imaginary. At ζ = 0 the longitudinal modes have their shift for that direction. On a superlattice under 10 Å across, a low mode with * can be off by half or more, as one was in our test of HfVGe.", "Wavevectors q are in the reciprocal axes of the conventional cell.", "The vibrations are calculated without spin–orbit coupling, which can shift them with such heavy atoms.", "The remaining notes are on the crystal's structure and ground state.", "Without spin–orbit coupling, a narrow gap in r²SCAN+rVV10 of a compound of Sb, Te, Hg or Tl can be too wide as well as too narrow."], "values": {"has_imaginary_modes": false, "highest_frequency_cm-1": 345, "optical_frequencies_at_gamma_cm-1": [32, 34, 39, 40, 41, 42, 48, 49, 52, 52, 72, 73, 86, 97, 132, 153, 161, 164, 171, 171, 187, 199, 200, 229, 235, 236, 255, 271, 274, 280, 292, 324, 324], "highest_longitudinal_frequency_at_gamma_cm-1": 345, "frequencies_at_zone_boundary_cm-1": {"q = (0, 0, 1/2)": [22, 25, 29, 29, 30, 40, 41, 42, 42, 46, 49, 54, 62, 71, 76, 88, 90, 137, 155, 164, 165, 165, 167, 188, 209, 213, 229, 235, 244, 257, 279, 280, 287, 317, 323, 327], "q = (1/2, 0, 0)": [22, 25, 28, 28, 37, 40, 40, 41, 43, 51, 54, 54, 62, 71, 77, 93, 96, 129, 156, 164, 164, 166, 167, 187, 203, 203, 229, 235, 241, 256, 264, 281, 288, 316, 330, 334], "q = (1/2, 0, 1/2)": [24, 26, 28, 30, 33, 37, 39, 39, 42, 48, 53, 57, 70, 75, 81, 84, 87, 129, 160, 161, 162, 164, 165, 189, 204, 206, 228, 236, 244, 257, 265, 274, 296, 309, 330, 330], "q = (1/2, 1/2, 0)": [33, 33, 35, 35, 39, 39, 42, 42, 49, 49, 59, 59, 92, 92, 121, 121, 160, 160, 166, 166, 181, 181, 203, 203, 223, 223, 239, 239, 249, 249, 258, 258, 277, 277, 320, 320], "q = (1/2, 1/2, 1/2)": [34, 34, 37, 37, 40, 40, 42, 42, 49, 49, 60, 60, 92, 92, 121, 121, 160, 160, 165, 165, 180, 180, 206, 206, 226, 226, 238, 238, 247, 247, 265, 265, 273, 273, 319, 319], "q = (0, 1/2, 0)": [34, 34, 37, 37, 39, 39, 44, 44, 49, 49, 61, 61, 92, 92, 121, 121, 159, 159, 168, 168, 180, 180, 203, 203, 221, 221, 242, 242, 245, 245, 259, 259, 284, 284, 320, 320], "q = (0, 1/2, 1/2)": [34, 34, 37, 37, 39, 39, 42, 42, 50, 50, 62, 62, 92, 92, 120, 120, 160, 160, 168, 168, 180, 180, 203, 203, 222, 222, 240, 240, 243, 243, 262, 262, 283, 283, 320, 320]}, "dispersion_cm-1": {"(ζ, 0, 0)": {"ζ = 0": [0, 0, 0, 32, 34, 39, 40, 41, 42, 48, 49, 52, 53, 73, 82, 97, 106, 132, 153, 161, 164, 171, 177, 187, 199, 200, 229, 235, 249, 255, 272, 274, 280, 317, 324, 344], "ζ = 1/4*": [14, 16, 30, 31, 33, 40, 41, 41, 42, 45, 53, 54, 54, 72, 83, 94, 101, 131, 155, 163, 164, 169, 171, 187, 201, 202, 229, 235, 245, 256, 266, 280, 283, 316, 326, 341], "ζ = 1/2": [22, 25, 28, 28, 37, 40, 40, 41, 43, 51, 54, 54, 62, 71, 77, 93, 96, 129, 156, 164, 164, 166, 167, 187, 203, 203, 229, 235, 241, 256, 264, 281, 288, 316, 330, 334]}, "(0, ζ, 0)": {"ζ = 0": [0, 0, 0, 32, 34, 39, 40, 41, 42, 48, 49, 52, 53, 72, 73, 86, 97, 132, 161, 164, 169, 171, 187, 199, 200, 226, 235, 236, 255, 271, 274, 280, 291, 292, 324, 324], "ζ = 1/4*": [26, 28, 30, 38, 40, 43, 43, 46, 47, 48, 53, 56, 92, 96, 96, 121, 142, 148, 160, 165, 178, 179, 195, 196, 216, 232, 237, 247, 251, 252, 264, 268, 276, 285, 313, 323], "ζ = 1/2": [34, 34, 37, 37, 39, 39, 44, 44, 49, 49, 61, 61, 92, 92, 121, 121, 159, 159, 168, 168, 180, 180, 203, 203, 221, 221, 242, 242, 245, 245, 259, 259, 284, 284, 320, 320]}, "(0, 0, ζ)": {"ζ = 0": [0, 0, 0, 32, 34, 39, 40, 41, 42, 49, 49, 52, 53, 73, 74, 97, 100, 132, 153, 161, 164, 171, 171, 187, 199, 221, 229, 235, 244, 255, 274, 280, 292, 319, 324, 324], "ζ = 1/4*": [14, 15, 21, 31, 33, 39, 40, 41, 41, 47, 51, 53, 56, 72, 76, 92, 96, 135, 154, 162, 164, 169, 169, 187, 203, 219, 229, 235, 244, 256, 276, 280, 290, 318, 323, 326], "ζ = 1/2": [22, 25, 29, 29, 30, 40, 41, 42, 42, 46, 49, 54, 62, 71, 76, 88, 90, 137, 155, 164, 165, 165, 167, 188, 209, 213, 229, 235, 244, 257, 279, 280, 287, 317, 323, 327]}}, "density_of_states": {"bin_width_cm-1": 20, "percent_of_modes": [1, 15, 17, 2, 7, 2, 3, 3, 10, 5, 4, 7, 7, 7, 3, 3, 3, 0]}, "mean_frequency_cm-1": 149, "mean_frequency_by_element_cm-1": {"Tl": 46, "Zr": 152, "S": 218}, "debye_temperature_of_the_mean_frequency_K": 287, "widest_gap_cm-1": 0, "zero_point_energy_meV_per_atom": 27.8, "vibrational_free_energy_meV_per_atom": {"50 K": 26, "100 K": 19, "200 K": -7, "298 K": -45, "600 K": -202, "1000 K": -469}, "vibrational_entropy_J_per_K_mol_atoms": {"50 K": 8.8, "100 K": 18.1, "200 K": 31.7, "298 K": 40.9, "600 K": 57.7, "1000 K": 70.4}, "isochoric_heat_capacity_J_per_K_mol_atoms": {"50 K": 10.3, "100 K": 16.8, "200 K": 22.0, "298 K": 23.5, "600 K": 24.6, "1000 K": 24.8}, "isochoric_specific_heat_at_298_K_J_per_g_K": 0.237, "mean_on_site_force_constant_N_per_m": {"Tl": 32, "Zr": 156, "S": 97}, "rms_displacement_along_one_axis_at_298_K_Å": {"Tl": 0.155, "Zr": 0.099, "S": 0.108}, "rms_displacement_along_one_axis_at_0_K_Å": {"Tl": 0.045, "Zr": 0.041, "S": 0.054}, "rms_displacement_by_axis_at_298_K_Å": {"Tl": {"a": 0.164, "b": 0.149, "c": 0.154}, "Zr": {"a": 0.104, "b": 0.087, "c": 0.105}, "S": {"a": 0.109, "b": 0.099, "c": 0.117}}}, "structure": {"cell": {"a": 7.897, "b": 3.77, "c": 10.273, "beta": 97.35}, "sites": [["Tl", "2e", 0.0628, 0.25, 0.1609], ["Tl", "2e", 0.7508, 0.25, 0.5032], ["Zr", "2e", 0.4118, 0.25, 0.8353], ["S", "2e", 0.1358, 0.25, 0.6916], ["S", "2e", 0.456, 0.25, 0.2873], ["S", "2e", 0.6896, 0.25, 0.0154]], "relaxed_in": "r²SCAN+rVV10", "starting_structure": "a measured one from the Crystallography Open Database"}, "ground_state": {"method": "r²SCAN+rVV10", "program": "dft", "energy_above_hull_meV_per_atom": 0, "magnetic_order": "none"}, "notes_on_the_results": {"notes": ["The zone's boundary is listed only where a wave doubles the cell. The softest mode there has 81% of its kinetic energy on Tl and 11% on S, and moves the atoms mostly along b. Tl moves furthest.", "The spectrum has no gap wider than 6 cm⁻¹."]}, "run_times": {"this_property": ["r²SCAN+rVV10 single point (12 atoms, 96 k-points): 19 s on 4 vCPUs (AMD EPYC).", "r²SCAN+rVV10 single point, 96 runs: from 8 s (12 atoms, 96 k-points) to 30 s (24 atoms, 48 k-points) on 16 vCPUs (AMD EPYC), summing to 32 min.", "r²SCAN DFPT permittivity and Born charges with their ground state (12 atoms, 72 k-points, further k-points of its own for the field's response): 56 s on 16 vCPUs (AMD EPYC).", "phonopy, phonon spectrum and thermal properties from given force constants (12 atoms): 3 s on 4 vCPUs (AMD EPYC).", "phonopy, phonon density of states from given force constants (12 atoms): 2 s on 4 vCPUs (AMD EPYC).", "phonopy, phonon dispersion from given force constants (12 atoms): 2 s on 4 vCPUs (AMD EPYC).", "Together these used 8.8 vCPU-hours."]}}